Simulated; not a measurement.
{"formula": "CsCaCl3", "space_group": "Pm-3m", "property": "the gap in a hybrid that is tuned to an exact condition in this crystal", "method": {"name": "an optimally tuned hybrid, starting from the crystal as relaxed in r²SCAN+rVV10", "program": "Our DFT code; Quantum ESPRESSO 7.5 and the patched development version 8.0dev_s227 for the tuning; Wannier90 4.0.3", "run_in": "an optimally tuned hybrid with spin–orbit coupling", "in_general": "It is a PBE-based variant of Wing et al.'s hybrid (arXiv:2012.03278). Exact exchange has a share 1/ε∞ at long range. At short range it is tuned until removing an electron from a valence Wannier function costs its level's depth. Elements beyond Ni bring spin–orbit coupling. On 16 simple solids' measured cells, ours missed measured gaps by 0.13 eV on average, 0.4 at worst, allowing for omitted zero-point motion. Quantum ESPRESSO gives the energies, Wannier90 the function, pydefect the images' term and our DFT code the bands. Our own scripts find the share and the function's level and spread, and take spin–orbit coupling and off-mesh edges from a simpler hybrid.", "caveats": ["With r²SCAN's permittivity in place of a hybrid's, this version's gaps lay 0.1 eV under the published method's on average in 16 solids, and 0.3 eV under at most."]}, "notes": ["The crystal as relaxed in r²SCAN+rVV10 was calculated, with no atom moved, in a hybrid based on PBE whose share of exact exchange changes smoothly with the distance between electrons, from one value to another, and is half-way at 1.3 Å. That distance, set by a range parameter of 0.2 per bohr, is held fixed. Quantum ESPRESSO and Wannier90 tuned the share, and our DFT code gave the bands.", "The share at short range was tuned on a Wannier function of the topmost isolated valence bands (9 per formula unit), the one whose mean level was highest in a first trial. Its centre is at Cl, and its spread is 1.66 Å².", "This is the gap of a rigid lattice. Zero-point motion narrows MgO's by 0.5 eV and LiF's by 1.2 (Miglio et al., arXiv:2011.12765; Engel et al., arXiv:2205.04265)."], "structure": {"cell": {"a": 5.367}, "sites": [["Cs", "1a", 0, 0, 0], ["Ca", "1b", 0.5, 0.5, 0.5], ["Cl", "3c", 0, 0.5, 0.5]], "relaxed_in": "r²SCAN+rVV10", "starting_structure": "the ideal cubic perovskite, at the Materials Project's calculated volume"}, "values": {"band_gap_by_the_optimally_tuned_hybrid_in_eV": 9.03, "excess_of_the_least_direct_gap_over_the_band_gap_by_the_optimally_tuned_hybrid_in_eV": 0.18, "tuned_share_of_exact_exchange_at_short_range_in_%": 49.2, "spread_of_the_Wannier_function_that_it's_tuned_on_in_Å²": 1.66}, "notes_on_the_results": {"notes": ["At long range the share is 37.5%, the inverse of the electronic permittivity, which by perturbation theory in r²SCAN is 2.66.", "In exact theory, taking an electron out of the highest filled level costs just that level's depth. A solid's bands are too spread out to show whether a hybrid obeys this, so it is asked of the function. In a cell of 40 atoms, with 0.72 eV added for the hole's periodic images, taking the electron out cost 0.40 eV more than the depth at a share of 35%, and 0.02 eV less than the depth at a share of 50%. A straight line through those gives the tuned share, 49.2%. An error of a tenth in the images' term would move that by 2.6 points.", "Band gap in the tuned hybrid, with spin–orbit coupling: 9.03 eV, indirect, from R to Γ. The least direct gap is 9.21 eV, at Γ. Without the coupling the band gap is 9.06 eV."]}, "run_times": {"this_calculation": ["Our DFT code, r²SCAN DFPT permittivity and Born charges with their ground state (5 atoms, 54 k-points, further k-points of its own for the field's response): 21 s on 4 vCPUs (Intel Xeon).", "pydefect, image-charge correction: 2 s on 4 vCPUs (AMD EPYC).", "Our DFT code, PBE-based global hybrid single point (5 atoms, 32 k-points): 8 s on 16 vCPUs (AMD EPYC).", "Our DFT code, range-separated hybrid single point (5 atoms, 32 k-points): 5 s on 16 vCPUs (AMD EPYC).", "Our DFT code, r²SCAN+SOC single point with band energies (5 atoms, 54 k-points, with a search for the band edges over many further k-points): 6 s on 16 vCPUs (Intel Xeon).", "Our DFT code, PBE-based global hybrid+SOC single point (5 atoms, 32 k-points): 45 s on 16 vCPUs (Intel Xeon)."]}}